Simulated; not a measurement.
{"formula": "Ag2InBi2", "space_group": "P2_1/m", "property": "optical response and colour of a metal", "method": {"name": "r²SCAN+rVV10", "program": "dft", "known_error": "In our tests on 21 metals, its reflectance near 633 nm missed the measured one by 4 percentage points in the median, but by 19 to 28 in copper, TiN and AuAl₂, and in an earlier test by 38 in VN."}, "notes": ["The spectrum is that of independent particles, without local fields or spin–orbit coupling. The free electrons' damping isn't calculated, but taken as 0.1 eV. The transitions between bands are smeared by 0.1 eV, and their lifetimes, which would smooth peaks and dips, are left out.", "A reflectance is a flat surface's at normal incidence, and the colour is that of its mirror reflection in daylight. They and ε are means over polarisations. The film is free-standing and has that mean ε, and the sunlight is AM1.5G. The sphere is far smaller than the wavelength, and a value for a range is a mean over photon energy.", "r²SCAN+rVV10 puts the filled d bands of Ag too high, so any transitions from them begin too low, in a true metal by some tenths of an eV.", "The lowest plasmon is taken as the first energy at which ε₁ rises through zero with an ε₂ under 2, or under 5 if that zero is sharp. The strongest peak of energy loss can lie far higher. Over 8 eV ε₁ often grazes zero, so the plasmon can be many eV wide, and another zero could have counted. Its energy hasn't been tested against measurement."], "structure": {"cell": {"a": 6.383, "b": 4.591, "c": 9.039, "beta": 109.75}, "sites": [["Ag", "2e", 0.0686, 0.25, 0.1068], ["Ag", "2e", 0.0807, 0.25, 0.4378], ["In", "2e", 0.0698, 0.25, 0.7576], ["Bi", "2e", 0.519, 0.25, 0.3702], ["Bi", "2e", 0.598, 0.25, 0.8979]], "relaxed_in": "r²SCAN+rVV10", "starting_structure": "a calculated one from the Alexandria database"}, "values": {"unscreened_plasma_energy_of_free_electrons_eV": 5.27, "least_unscreened_plasma_energy_over_polarisations_eV": 4.8, "polarisation_of_plasmon_and_onset": "in the direction in which the crystal conducts best", "lowest_plasmon_eV": 10.96, "interband_onset_eV": null, "reflectance_percent": {"450 nm": 76, "550 nm": 75, "633 nm": 75, "650 nm": 76}, "permittivity_at_633_nm": {"ε1": -22, "ε2": 26}, "interband_ε2": {"0.5 eV": 107, "0.75 eV": 105, "1 eV": 67, "1.25 eV": 49, "1.5 eV": 40, "2 eV": 24, "3 eV": 8.9, "5 eV": 3.8}, "plasmonic_quality_−ε1/ε2_at_633_nm": 0.85, "colour_CIELAB": {"L*": 89, "a*": 0, "b*": 0, "C*": 0}, "sunlight_absorbed_by_an_opaque_piece_percent": 24, "daylight_through_a_10_nm_film_percent": 16, "width_of_hyperbolic_range_eV": 0.0, "absorption_of_a_small_sphere_in_water_um2_per_um3": {"400 to 700 nm": 10, "700 to 1350 nm": 2.4}, "mean_interband_ε2_from_800_to_2500_nm": 71}, "ground_state": {"method": "r²SCAN+rVV10", "program": "dft", "energy_above_hull_meV_per_atom": 105, "magnetic_order": "none"}, "notes_on_the_results": {"notes": ["The free electrons' plasma energy is 5.27 eV (5.7 along b, 5.2 at 35° from c and 4.8 at 15° from a). The plasmon is given for light polarised in the direction in which the crystal conducts best. With the transitions between bands, the lowest plasmon lies at 10.96 eV, where that polarisation's ε₁ rises through zero and ε₂, with the free electrons' part, is 0.97.", "For light polarised in the direction in which the crystal conducts best, the ε₂ of the transitions between bands is already over 1 at 0.3 eV, the lowest energy that is looked at, so no onset is given. A clear window, in which it stays under 1 just above the plasmon, is looked for only where the plasmon lies under 5 eV.", "At 633 nm, depending on the polarisation, the reflectance runs from 73 to 80%, a contrast of 7 points.", "The absorption of a small sphere of it in water has no strong, clear peak between 0.5 and 5 eV, but rises to 138 μm² per μm³ by 5 eV. The sphere's plasmon needs ε₁ near −3.5 and a small ε₂.", "The remaining notes are on the crystal's structure and ground state.", "The crystal's relaxation began in space group P-1 with 10 atoms in the primitive cell, and ended within 0.03 Å of the higher symmetry of space group P2_1/m."]}, "run_times": {"this_property": ["r²SCAN+rVV10 single point with independent-particle optics (10 atoms, 240 k-points, 120-point k-mesh for the optics, 154 bands, k·p interpolation between the k-points): 54 s on 16 vCPUs (AMD EPYC)."]}}